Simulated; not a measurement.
{"formula": "TbPtIn", "space_group": "P-62m", "property": "electron–phonon coupling and superconductivity", "method": {"name": "Harmonic phonons and their coupling to the electrons by linear response in r²SCAN, without spin–orbit coupling, and then the isotropic Eliashberg equations, with an assumed μ* of 0.13, the conventional value (arXiv:cond-mat/9604124), which we take at the phonons' root mean square energy", "program": "our DFT code", "known_error": "In our tests on 39 superconductors it gave 0.3 to 5.5 times the measured transition temperature, and typically 1.3 times, on 20 its λ was typically 1.5 times the value inferred from experiment, and a few metals that hardly superconduct, or don't, got transitions of up to 12 K, but no crystal in those tests has 4f moments."}, "notes": ["The mesh of phonons stands for a supercell 12 Å wide. The electrons' smearing of 0.4 eV, with which the phonons were calculated, can hide a weak charge-density wave. For the sums over the Fermi surface, the phonons and their coupling were interpolated onto a much denser mesh.", "Our own script gets the gap at 0 K, which is Δ and not 2Δ, from the isotropic transition by Mitrović's fit, the coherence length from that gap, and the penetration depth from λ and the plasma energy, as means over directions for a crystal without defects.", "The remaining notes are on the crystal's structure and ground state.", "Tb is calculated as trivalent, with its 4f electrons held in the core, so their moment and levels are left out. Its PAW file is pslibrary's, regenerated with an added f projector that was set by agreement with VASP.", "The ground state's values with spin–orbit coupling are our DFT code's without it, plus the changes that VASP finds in r²SCAN, since our DFT code can't add it with our PAW files that hold 4f electrons in the core."], "caution": "Some of these results are doubtful; see the notes after them.", "structure": {"cell": {"a": 7.642, "c": 3.861}, "sites": [["Tb", "3f", 0.4068, 0, 0], ["Pt", "1a", 0, 0, 0], ["Pt", "2d", "1/3", "2/3", 0.5], ["In", "3g", 0.7404, 0, 0.5]], "relaxed_in": "r²SCAN", "starting_structure": "a calculated one from the Materials Project"}, "values": {"electron_phonon_coupling_lambda": 0.73, "lambda_by_the_element_that_moves": {"Tb": 0.27, "Pt": 0.28, "In": 0.19}, "three_lowest_branches_share_of_lambda_percent": 21, "most_strongly_coupled_share_of_the_zone_that_gives_half_of_lambda_percent": 41, "superconducting_temperature_without_4f_moments_K": 3.3, "superconducting_temperature_at_other_mu_star_without_4f_moments_K": {"0.10": 4.4, "0.16": 2.4}, "superconducting_temperature_anisotropic_without_4f_moments_K": 3.8, "superconducting_temperature_by_mcmillans_formula_without_4f_moments_K": 3.6, "superconducting_temperature_by_allen_and_dynes_formula_without_4f_moments_K": 3.7, "superconducting_gap_without_4f_moments_meV": 0.52, "gap_spread_without_4f_moments_percent": 38, "london_penetration_depth_without_4f_moments_nm": 68, "coherence_length_without_4f_moments_nm": 85, "sommerfeld_coefficient_with_phonon_enhancement_mJ_per_K2_per_mol_of_formula_units": 11, "states_of_both_spins_at_fermi_level_per_eV_per_atom": 0.92, "plasma_energy_eV": 3.8, "root_mean_square_fermi_speed_1e6_m_per_s": 0.37, "coupling_weighted_logarithmic_mean_phonon_energy_meV": 10, "coupling_weighted_root_mean_square_phonon_energy_meV": 12, "lambda_times_mean_square_phonon_energy_meV2": 100, "phonon_energy_below_which_half_of_lambda_lies_meV": 11, "highest_phonon_energy_meV": 22}, "ground_state": {"method": "r²SCAN", "program": "our DFT code", "energy_above_hull_meV_per_atom": 0, "magnetic_order_without_4f_moments": "none"}, "notes_on_the_results": {"notes": ["The density of states is averaged over much less than 0.1 eV, and a mean over that range differs from it.", "The anisotropic transition temperature is from equations that let the gap vary over the Fermi surface, and follow the density of states away from the Fermi level. At a quarter of that temperature, the middle 90% of the states at the Fermi level have gaps of 0.45 to 0.67 meV, a spread of 38% of their mean.", "With an eighth of the points on the mesh for the Fermi surface, λ comes out within 1%, and the transition within 0.1 K. The full mesh's density of states is within 3% of the converged one. The phonons' own mesh wasn't refined. At q = (0, 0, 0.5) and q = (0.5, 0, 0.5) in the reciprocal axes of the cell that is given, where a distortion would double the primitive cell, the phonons are merely interpolated, so an instability there could be missed.", "The Fermi level lies on a narrow peak, where the density of states is 45% above its mean over about 0.2 eV either way. The smeared phonons don't feel that peak, and scattering would wash it out, so λ may be too high. The 4f moments of Tb, which would break the pairs and could remove any transition, are left out. Spin–orbit coupling is left out, which may matter with Pt.", "The remaining notes are on the crystal's structure and ground state.", "Learned potentials relaxed some other structures of this formula and put them higher, and DFT didn't calculate them, so one may still be lower."]}, "run_times": {"this_property": ["Our DFT code, r²SCAN single point, 2 runs (9 atoms): 13 s (54 k-points) and 35 s (637 k-points) on 4 vCPUs (Intel Xeon).", "Our DFT code, r²SCAN relaxation (9 atoms, 250 k-points, 6 steps): 43 s on 4 vCPUs (Intel Xeon).", "Our DFT code, r²SCAN relaxation (9 atoms, 637 k-points, 7 steps): 25 s on 16 vCPUs (Intel Xeon).", "Our DFT code, r²SCAN DFPT electron–phonon coupling with its ground state, Boltzmann resistivity and Eliashberg equations (9 atoms, 324 k-points, 12-point q-mesh, 6,144-point fine k- and q-mesh): 9.6 min on 60 vCPUs (AMD EPYC).", "Together these used 9.8 vCPU-hours."]}}